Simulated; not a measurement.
{"subject": "Diffusion of one Ge adatom on Cu(110)", "series": ["Adatoms on Cu(110), in which the adatom changes", "Ge adatoms on metals' fcc (110) faces, in which the substrate's metal changes"], "substrate": "The cell has Cu₈₄ and one adatom, in 10.07 × 10.68 Å at 90°, and is 23.1 Å high. It was cut from the fcc crystal (a = 3.561 Å in r²SCAN+rVV10), with close-packed rows along x, and its lowest 36 atoms are held. The clean slab was relaxed in each semilocal method, also from one random shake, which found nothing lower by over 0.02 eV. No other reconstruction was tried, whatever the real face does.", "method": {"r²SCAN+rVV10": "Plane-wave PAW in the DFT code, with a cutoff of 450 eV (the middle of a smooth one), 3 × 3 k-points centred on Γ, Gaussian smearing of 0.15 eV extrapolated to zero, and a dipole correction. Sites and saddles were run without spin, unless a test of each found a lower magnetic state. Each site and saddle is converged to 0.03 eV/Å on DFT's own forces, and each saddle's DFT curvature along its path is negative or nearly zero, unless a doubt says otherwise. Forces had an SCF tolerance of 1e-6 eV an atom, which is looser than the default. Each energy had the default, and the program's search for lower electronic states.", "PBEsol": "Converged in the same way at its own lattice constant (+0.1%), with a cutoff of 420 eV. Its points began at r²SCAN+rVV10's, and it had no search of its own for other sites or paths.", "RPBE": "Converged in the same way at its own lattice constant (+3.2%), with a cutoff of 420 eV. Its points began at r²SCAN+rVV10's, and it had no search of its own for other sites or paths.", "search": "The learned potential PET-MAD-S v1.6.0 and then PET-OMAD-S v1.0.0, corrected to this case's 20 r²SCAN+rVV10 points, proposed the structures. From 7 unlike places it found 2 sites and traced 4 paths between sites, and 2 exchanges with one surface atom, of which DFT followed the lowest if it came within about 0.6 eV of the hops. Every energy here is DFT's, but which sites a saddle joins, and the stability of each point in other directions, rest on that corrected potential.", "left_out": "The energies have no zero-point or thermal part, and no spin–orbit coupling. The cell is neutral, and the surface has no defects but those named."}, "known_errors": ["Against 87 measured barriers on flat faces, mostly of metals, r²SCAN+rVV10's median error is 26% (0.08 eV), more often too high than too low, which misses our mark of 20%. Between cases that share an adatom or a substrate and differ by over 0.1 eV, it has the right order in 169 of 186 pairs, with a mean error of 47% of the mean difference. The measurements have errors too, and those of different laboratories sometimes differ severalfold. On the 67 that all three have, the median errors are 25% in r²SCAN+rVV10, 26% in PBEsol and 19% in RPBE.", "Against 26 measured adsorption energies of metal atoms, nearly all on metals, r²SCAN+rVV10's median error is 26% (0.53 eV; always guessing the measured median gives 15%), and it binds too strongly in 21. That misses our mark of 10%.", "A harder search from other starts, begun on another potential, was made for 24 random cases of this sort. It changed none of 31 barriers by over 0.03 eV, and 2 more had a value in only one of the searches. Rearranged structures are only met by chance, and it met one over 0.1 eV below the usual search's lowest in 1 of those cases. In one its lowest site was 1.6 eV (20%) higher.", "In 15 random cases on flat metals, two more layers with a finer k-mesh and more vacuum changed barriers by a mean of 0.01 eV (2% of their mean size) and at most 0.03 eV, and adsorption energies by a mean of 0.04 eV (1% or less of their mean size) and at most 0.14 eV. In 1 case the larger cell gave no barrier. In one more the two cells' lowest sites were unlike structures, 2.8 eV apart.", "In 11 random cases on flat metals, a wider cell changed barriers by a mean of 0.01 eV (3% of their mean size) and at most 0.07 eV, and adsorption energies by a mean of 0.04 eV (1% of their mean size) and at most 0.11 eV. In one more the two cells' lowest sites were unlike structures, 1.1 eV apart."], "meanings": "An adsorption energy is from the clean slab and the free atom, and is negative where the atom binds. A barrier for hopping is the highest saddle on the lowest route that was found from the adatom's lowest site to a copy of it, less that site's energy. A structure counts as rearranged, and not as a site, if an atom of the slab has left its place, or if the adatom lies over 2 Å below where it would touch the slab from above (by covalent radii). In an exchange the adatom takes a surface atom's place, and that atom becomes the adatom. Its barrier also counts from the lowest site.", "energies_eV": {"barrier for hopping, in the easiest direction": {"r²SCAN+rVV10": 0.312, "PBEsol": 0.305, "RPBE": 0.27}, "barrier for hopping, in any other direction": {"r²SCAN+rVV10": 1.418, "PBEsol": 1.404, "RPBE": 1.185}, "barrier for exchange with a surface atom": {"r²SCAN+rVV10": 0.401, "PBEsol": 0.382, "RPBE": 0.327}, "adsorption energy": {"r²SCAN+rVV10": -4.783, "PBEsol": -4.925, "RPBE": -3.877}}, "agreement_between_methods": ["The barrier for hopping spans 0.042 eV among these 3 methods, or 14% of their mean size.", "The adsorption energy spans 1.048 eV among these 3 methods, or 23% of their mean size.", "Of the easiest hop and exchange, the easiest hop is lower in r²SCAN+rVV10, PBEsol and RPBE.", "They agree on the sign of each energy that more than one of them gives."], "rates_per_second": {"about": "At 25, 100, 250 and 400 °C, for crossing one copy of that saddle from the site that its barrier counts from, by transition-state theory with no tunnelling or recrossing. Every method takes r²SCAN+rVV10's prefactors, which treat the adatom alone, on a held slab, as a quantum harmonic oscillator. The prefactors haven't been checked against measurements, and an error of 0.1 eV in a barrier changes a rate 49-fold at 25 °C and 5.6-fold at 400 °C.", "hopping, in the easiest direction": {"prefactor": "2.4e12, 2.4e12, 2.4e12, 2.4e12 (from vibrations of 2.9, 4.6 and 4.9 THz at the site, and 4.7 and 5.8 THz across the saddle)", "r²SCAN+rVV10": "1.3e7, 1.5e8, 2.4e9, 1.1e10", "PBEsol": "1.7e7, 1.8e8, 2.8e9, 1.3e10", "RPBE": "6.6e7, 5.5e8, 6.1e9, 2.3e10", "fastest_over_slowest": "5.1, 3.7, 2.5, 2.1"}, "hopping, in any other direction": {"prefactor": "2.8e12, 2.8e12, 2.8e12, 2.8e12 (from vibrations of 2.9, 4.6 and 4.9 THz at the site, and 4.0 and 5.9 THz across the saddle)", "r²SCAN+rVV10": "3.0e-12, 2.0e-7, 6.1e-2, 6.7e1", "PBEsol": "5.2e-12, 3.0e-7, 8.3e-2, 8.6e1", "RPBE": "2.6e-8, 2.8e-4, 1.1e1, 3.7e3", "fastest_over_slowest": "8.7e3, 1.4e3, 1.8e2, 56"}, "exchange with a surface atom": {"prefactor": "2.4e12, 2.4e12, 2.4e12, 2.4e12 (assumed to be that for hopping in the easiest direction, so these rates may be tenfold off or more)", "r²SCAN+rVV10": "4.0e5, 9.3e6, 3.3e8, 2.4e9", "PBEsol": "8.4e5, 1.7e7, 5.1e8, 3.3e9", "RPBE": "7.2e6, 9.3e7, 1.7e9, 8.6e9", "fastest_over_slowest": "18, 10, 5.2, 3.6"}}, "routes_in_r²SCAN+rVV10": {"barrier for hopping, in the easiest direction": "The route runs along the close-packed rows. On the corrected potential the route has 1 move, of 2.5 Å, and advances by (2.5, 0.0) Å.", "barrier for hopping, in any other direction": "The route runs across the close-packed rows. On the corrected potential the route has 3 moves, of 1.5, 2.3 and 1.5 Å, and advances by (0.0, -3.6) Å.", "barrier for exchange with a surface atom": "On the corrected potential the Cu atom that is pushed out ends 4.3 Å from where the adatom was, across the close-packed rows."}, "sites_and_saddles_in_r²SCAN+rVV10": {"lowest site": {"place": "a hollow of the trough", "nearest_neighbours_A": "1 Cu at 2.44, 4 Cu at 2.45", "height_over_the_clean_slab's_outermost_atom_A": 1.17, "most_displaced_atom_of_the_slab": "Cu, by 0.13 Å", "adatom's_Bader_charge_e": -0.02, "adatom's_Hirshfeld_moment_muB": 0.0, "change_in_the_work_function_eV": 0.18, "atoms_around_the_adatom_A": "Ge 0.00 0.00 0.00; Cu 0.00 0.00 -2.44; Cu -1.26 1.78 -1.11; Cu 1.26 1.78 -1.11; Cu -1.26 -1.78 -1.11; Cu 1.26 -1.78 -1.11; Cu -2.52 0.00 -2.30; Cu 2.52 0.00 -2.30"}, "saddle of the hop in the easiest direction": {"energy_over_the_lowest_site_eV": 0.312, "place": "a long bridge, in the trough", "nearest_neighbours_A": "2 Cu at 2.29, 2 Cu at 2.58", "height_over_the_clean_slab's_outermost_atom_A": 1.15, "most_displaced_atom_of_the_slab": "Cu, by 0.23 Å", "adatom's_Bader_charge_e": 0.05, "adatom's_Hirshfeld_moment_muB": 0.0, "change_in_the_work_function_eV": 0.14, "adatom's_rough_share_of_the_motion_along_the_path": 0.88, "atoms_around_the_adatom_A": "Ge 0.00 0.00 0.00; Cu 0.00 2.01 -1.10; Cu 0.00 -2.01 -1.10; Cu -1.25 0.00 -2.26; Cu 1.25 0.00 -2.26; Cu -2.49 1.79 -1.12; Cu -2.49 -1.79 -1.12; Cu 2.49 1.79 -1.12; Cu 2.49 -1.79 -1.12; Cu 0.00 1.79 -3.57; Cu 0.00 -1.79 -3.57"}, "saddle of the hop in another direction": {"energy_over_the_lowest_site_eV": 1.418, "place": "a short bridge, on a row", "nearest_neighbours_A": "2 Cu at 2.26", "height_over_the_clean_slab's_outermost_atom_A": 1.77, "most_displaced_atom_of_the_slab": "Cu, by 0.12 Å", "adatom's_Bader_charge_e": 0.18, "adatom's_Hirshfeld_moment_muB": 0.0, "change_in_the_work_function_eV": 0.06, "adatom's_rough_share_of_the_motion_along_the_path": 0.96, "atoms_around_the_adatom_A": "Ge 0.00 0.00 0.00; Cu -1.37 0.00 -1.80; Cu 1.38 -0.01 -1.79; Cu 0.01 1.76 -2.90; Cu 0.01 -1.77 -2.90; Cu -1.25 3.55 -1.77; Cu 1.26 3.55 -1.77; Cu -1.25 -3.55 -1.77; Cu 1.26 -3.55 -1.77; Cu -3.80 0.00 -1.76; Cu 3.80 0.00 -1.76"}, "saddle of the exchange": {"energy_over_the_lowest_site_eV": 0.401, "nearest_neighbours_A": "1 Cu at 2.32, 1 Cu at 2.39, 1 Cu at 2.42, 1 Cu at 2.55, 1 Cu at 2.62", "height_over_the_clean_slab's_outermost_atom_A": 0.54, "most_displaced_atom_of_the_slab": "Cu, by 1.78 Å, with its neighbours 1 Ge at 2.32, 1 Cu at 2.33, 1 Cu at 2.39, 1 Cu at 2.56, 1 Cu at 2.60 Å", "adatom's_Bader_charge_e": -0.03, "adatom's_Hirshfeld_moment_muB": 0.0, "change_in_the_work_function_eV": 0.0, "adatom's_rough_share_of_the_motion_along_the_path": 0.38, "atoms_around_the_adatom_A": "Ge 0.00 0.00 0.00; Cu -0.50 -2.24 0.34; Cu 1.25 1.06 -1.74; Cu -1.34 1.05 -1.73; Cu 2.39 -0.73 -0.49; Cu -2.44 -0.79 -0.50; Cu -0.05 2.75 -0.52; Cu -0.05 -0.75 -2.91; Cu 1.17 -2.54 -1.62; Cu -1.33 -2.59 -1.81; Cu 2.50 2.80 -0.54; Cu -2.58 2.80 -0.54; Cu 2.46 -0.78 -2.96; Cu -2.57 -0.76 -2.97; Cu -0.05 2.81 -3.00"}, "end of the exchange": {"nearest_neighbours_A": "1 Cu at 2.40, 1 Cu at 2.48, 1 Cu at 2.49, 1 Cu at 2.50, 1 Cu at 2.55, 1 Cu at 2.61, 1 Cu at 2.62, 1 Cu at 2.75", "height_over_the_clean_slab's_outermost_atom_A": 0.21, "most_displaced_atom_of_the_slab": "Cu, by 2.38 Å, with its neighbours 1 Cu at 2.34, 1 Ge at 2.40, 1 Cu at 2.43, 1 Cu at 2.46, 1 Cu at 2.47 Å", "place": "in the place of the atom that it pushed out", "adatom's_Bader_charge_e": -0.04, "adatom's_Hirshfeld_moment_muB": 0.0, "change_in_the_work_function_eV": -0.04, "atoms_around_the_adatom_A": "Ge 0.00 0.00 0.00; Cu -1.20 -1.89 0.87; Cu 1.23 1.68 -1.34; Cu 2.49 -0.11 -0.17; Cu -1.29 1.67 -1.34; Cu -2.54 -0.11 -0.16; Cu 1.21 -1.90 -1.31; Cu -0.03 -0.11 -2.62; Cu -1.30 -1.93 -1.46; Cu -0.03 3.48 -0.21; Cu 2.49 -0.12 -2.64; Cu -2.56 -0.11 -2.64; Cu -0.03 -3.74 -0.19"}}, "clean_surface": {"work_function_eV": {"r²SCAN+rVV10": 4.44, "PBEsol": 4.48, "RPBE": 4.18}, "top_layer's_d_band_centre_from_the_Fermi_level_eV": {"r²SCAN+rVV10": {"Cu": -2.43}}}, "free_atom": {"moment_muB": {"r²SCAN+rVV10": 2.0, "PBEsol": 2.0, "RPBE": 2.0}}, "run_times": ["r²SCAN+rVV10 relaxation of a bulk metal in the DFT code (1 atoms): 8 s on 8 vCPUs (AMD EPYC).", "r²SCAN+rVV10 relaxation of a clean slab (84 atoms): 425 s on 16 vCPUs (AMD EPYC).", "search for sites and paths on the learned potential PET-MAD-S v1.6.0 (85 atoms): 260 s on 8 vCPUs (AMD EPYC).", "r²SCAN+rVV10 single points that steer the search in the DFT code, 3 runs (85 atoms): 12 to 17 s each on one H100.", "search for sites and paths on the learned potential PET-OMAD-S v1.0.0, corrected to the DFT points so far, 3 runs (85 atoms): 160 to 264 s each on 8 vCPUs (AMD EPYC, Intel Xeon).", "r²SCAN+rVV10 points that settle a minimum, and its search for lower states, in the DFT code, 2 runs (85 atoms): 37 to 48 s each on one H100.", "r²SCAN+rVV10 points that settle a saddle, and its search for lower states, in the DFT code, 4 runs (85 atoms): 40 to 68 s each on one H100.", "r²SCAN+rVV10 single point of a clean slab, with the search for lower states, in the DFT code (84 atoms): 434 s on 16 vCPUs (AMD EPYC).", "r²SCAN+rVV10 states of a free atom in the DFT code (1 atoms): 199 s on 8 vCPUs (Intel Xeon).", "r²SCAN+rVV10 single points for the adatom's vibrations in the DFT code, 3 runs (85 atoms): 23 to 24 s each on one H100.", "PBEsol relaxation of a bulk metal in the DFT code (1 atoms): 7 s on 8 vCPUs (AMD EPYC).", "PBEsol relaxation of a clean slab, 2 runs (84 atoms): 30 to 245 s each on 16 vCPUs (AMD EPYC).", "PBEsol single point of a clean slab, with the search for lower states, in the DFT code (84 atoms): 241 s on 16 vCPUs (AMD EPYC).", "PBEsol states of a free atom in the DFT code (1 atoms): 44 s on 8 vCPUs (Intel Xeon).", "PBEsol points that settle a minimum, and its search for lower states, in the DFT code (85 atoms): 24 s on one H100.", "PBEsol points that settle a saddle, and its search for lower states, in the DFT code, 4 runs (85 atoms): 28 to 50 s each on one H100.", "RPBE relaxation of a bulk metal in the DFT code (1 atoms): 6 s on 8 vCPUs (AMD EPYC).", "RPBE relaxation of a clean slab, 2 runs (84 atoms): 29 to 254 s each on 16 vCPUs (AMD EPYC).", "RPBE single point of a clean slab, with the search for lower states, in the DFT code (84 atoms): 245 s on 16 vCPUs (AMD EPYC).", "RPBE states of a free atom in the DFT code (1 atoms): 73 s on 8 vCPUs (AMD EPYC 9755).", "RPBE points that settle a minimum, and its search for lower states, in the DFT code (85 atoms): 27 s on one H100.", "RPBE points that settle a saddle, and its search for lower states, in the DFT code, 4 runs (85 atoms): 29 to 31 s each on one H100."]}